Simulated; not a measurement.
{"subject": "InGaZnO₄ with S on 1.56% of the O sites (7.7×10²⁰ cm⁻³)", "series": ["Dopants on 1.56% of the O sites of InGaZnO₄ (7.7×10²⁰ cm⁻³)", "S on O in InGaZnO₄"], "host": {"name": "InGaZnO₄", "space_group": "R3m", "conventional_vectors_ang": {"a": [-1.655, 2.867, 0.0], "b": [3.311, 0.0, 0.0], "c": [0.0, 0.0, -25.765]}, "about": "Its lattice was relaxed beforehand in our DFT code, with r²SCAN. It's a crystal with its Ga and Zn in separate layers. Real IGZO has those mixed, and in transistors is mostly amorphous.", "conduction_edge_at": "Γ", "valence_edge_at": "0.33 of the way from Γ to Z"}, "cell": {"about": "One neutral dopant in a periodic cell with the undoped lattice, so the dopants form an ordered array, all of them substitutional, with no pairs, clusters or compensating defects. It doesn't show whether so much can be dissolved, or how much of it would be active in a real sample. In particular, one neutral dopant can't form a negative DX centre by taking another's electron.", "formula": "Zn16In16Ga16O63S", "nearest_dopants_apart_ang": 11.5, "vectors_ang": [[-6.621, 3.823, 8.588], [6.621, 3.823, 8.588], [0.0, 7.646, -8.588]]}, "structure": {"method": "r²SCAN in VASP 6.6.1 (our patched build), on a k-mesh of 3×3×3, through Γ, with our own optimiser. PBEsol first relaxed 14 starts with no symmetry in a cell of 63 atoms: the dopant on each of the 4 distinct sites, and on the best one or two, with its neighbours moved out or in, with a bond broken in either of two ways, and shaken. r²SCAN then relaxed the lowest few there, each with the symmetry that it nearly had, and the best once more with no symmetry and a bond stretched. The lowest, and up to three others that might be lower at this concentration, were then relaxed in this cell. A form with less symmetry is taken only if it's lower by about 0.03 eV. In r²SCAN, a dopant whose valence differs from the replaced atom's began with a moment, and unless one is given lost it, or was lower without it. A hybrid's own relaxation, which wasn't run, might trap a carrier that this leaves free.", "site": "O 3a, beside 1 Ga and 3 Zn", "point_group": "3m", "keeps_the_site's_symmetry": true, "dopant's_move_ang": 0.2, "bonds_ang": ["Zn 2.238", "Zn 2.238", "Zn 2.238", "Ga 2.293"], "the_replaced_atom's_bonds_ang": ["Ga 1.971", "Zn 1.993", "Zn 1.993", "Zn 1.993"], "atoms_near_the_dopant_ang": ["S 0.000 0.000 0.000", "Zn -1.894 1.093 -0.475", "Zn 0.000 -2.187 -0.476", "Zn 1.894 1.093 -0.476", "Ga 0.000 0.000 2.293", "O -1.679 0.969 2.239", "O 0.000 -1.939 2.239", "O 1.679 0.969 2.239", "O -1.715 0.990 -2.414", "O 0.000 -1.981 -2.414", "O 1.715 0.990 -2.414", "In 0.000 0.000 -3.362", "O 3.372 0.011 0.206", "O 1.696 2.915 0.206", "O -1.677 -2.926 0.206", "O -1.696 2.915 0.206", "O -3.372 0.011 0.206", "O 1.676 -2.926 0.206", "Zn -3.294 -1.902 -0.369", "Zn 0.000 3.803 -0.369", "Zn 3.294 -1.902 -0.370", "Ga 1.661 2.867 2.178", "Ga -1.652 -2.872 2.178", "Ga -1.662 2.866 2.178", "Ga -3.313 0.006 2.178", "Ga 1.652 -2.872 2.178", "Ga 3.313 0.006 2.178", "O 0.000 0.000 4.191"], "other_forms": [{"energy_over_it_eV": 0.23, "site": "O 3a, beside 1 Zn and 3 In", "point_group": "3m", "keeps_the_site's_symmetry": true, "dopant's_move_ang": 0.22, "bonds_ang": ["Zn 2.181", "In 2.448", "In 2.448", "In 2.448"]}], "notes": ["Another site or form lies close, and the other methods might prefer it."]}, "lattice_strain": {"method": "r²SCAN in VASP 6.6.1 (our patched build): the doped cell's stress, less the undoped cell's and corrected for the plane waves' cutoff and the forces left on its atoms, over the host's stiffness. This is the strain that would free the cell, to first order, averaged over the dopant's orientations. It includes the free carriers' own effect. The bands below are at the undoped lattice, and the gap's further change is the undoped host's under this strain, in r²SCAN.", "known_error": "Against measured lattices, for 17 dopants in Si, Ge, diamond, GaAs, GaSb and two oxides, the median error in the strain over the dopants' density was 0.25 Å³, or 9%, with every sign right, which passed our check. In those oxides, Nb's in SrTiO₃ was 1% too large, and Sn's in In₂O₃ 37% too small. It has no layered host.", "mean_linear_strain_percent": 0.296, "by_axis_percent": {"across c": 0.177, "along c": 0.536}, "linear_strain_over_the_dopants'_density_ang3": 3.86, "gap's_further_change_eV": -0.04}, "bands": {"method": "Each method is a self-consistent run in VASP 6.6.1 (our patched build) on the structure above, with a Gaussian smearing of 0.08 eV and no spin–orbit coupling. Our own script unfolds its orbitals by projecting them on the host's Bloch states. A doped cell's band edge is where most of the weight of the host's edge state has gone, so the dopant's own states may lie in the gap beyond it. Where the dopant splits degenerate states, an edge or valley is the mean of those that fold onto one k-point of the cell. Changes are from the same cell with no dopant, and an edge's own shift is against the mean potential at the cores of the host's atoms beyond the dopant's neighbours. A share on an atom is that of the weight within all the atoms' spheres. Carriers count as free where over half of their orbital (or 35%, if that gives a whole number of them) lies on the host's few states nearest the edge, or nearly all on its nearest dozen, and the edge itself holds some. Two filled orbitals that share one such state evenly count as one. The plane waves reach 430 eV, with the PAW files Ga_d_GW, In_d_GW, O_GW, S_GW and Zn_GW. The array folds host states near the conduction edge onto each other, and the dopant's self-consistent potential mixes them. The scattering potential is the root-mean-square matrix element between those that first become nearly level, about 1.09 eV from the edge and 0.60 Å⁻¹ apart, times the cell's volume. Where a second band is nearly level at the same wavevector, the mean includes the element with it too, which may be zero by symmetry. In the Born approximation the rate of scattering between them goes as its square. It isn't a mobility, and says nothing of scattering between other states. It's left out where the dopant mixes them strongly with further levels. Levels are from the doped cell's valence edge, and their ranges are over the k-points that were run. The dopant's own are the states with over a quarter of their weight on it, within the energies that were looked at.", "known_error": "For 11 isovalent dopants in tetrahedral hosts and In₂O₃, HSE06's change of gap, with the lattice free, always had the measured sign, and a median error of 0.02 eV, or 18% (15 to 34% in the meta-GGAs). It missed our check on the differences between one host's dopants. In our tests on F in ZnO and Al in Si, a cutoff of 620 eV with finer grids moved the meta-GGAs' change of gap, Fermi level and mass by at most 1%. For Al in 54 atoms of Si, a finer k-mesh moved HSE06's by 3%, 1% and under 1%. The array's shape matters. For 147 dopants in two shapes of cell, scaled to one concentration, r²SCAN's change of gap differed by a median of 0.012 eV (28% of it), and for one in ten by over 0.04 eV, or more than its own size. ", "r²SCAN, a meta-GGA": {"k_mesh": "3×3×3, through Γ", "spin": "It was run without spin.", "outcome": "It gives no free carriers.", "undoped_gap_eV": 1.746, "gap_change_eV": -0.153, "conduction_edge": {"shift_eV": 0.052, "weight_kept_percent": 99, "on_the_dopant_percent": 0.7}, "valence_edge": {"shift_eV": 0.205, "weight_kept_percent": 50, "on_the_dopant_percent": 21.0, "split_between": [{"shift_eV": -0.17, "weight_percent": 43}, {"shift_eV": 0.205, "weight_percent": 50}]}, "gap_between_the_cell's_filled_and_empty_bands_at_the_k_points_run_eV": 1.591, "conduction_band_at_the_level_that_one_electron_for_each_dopant_would_reach": {"slope_over_the_undoped_band's": 1.01, "with_only_the_seven_nearest_put_down_to_the_array": 1.01, "with_the_array's_own_slowing": 1.0, "weight_kept_percent": 98, "on_the_dopant_percent": 1.1, "mostly_in_its_shell": "p", "on_the_replaced_atom_when_undoped_percent": 0.7}, "scattering_potential_for_electrons_eV_ang3": 17.0, "dopant's_own_levels": [{"shell": "p", "lies": "in the valence band", "mean_eV": -0.25, "range_eV": [-0.33, -0.1], "filled_percent": 100, "on_the_dopant_percent": 26}], "energies_looked_at_eV": [-1.5, 5.1]}, "TASK, a meta-GGA made for band gaps": {"k_mesh": "3×3×3, through Γ", "spin": "It was run without spin.", "outcome": "It gives no free carriers.", "undoped_gap_eV": 2.672, "gap_change_eV": -0.141, "conduction_edge": {"shift_eV": 0.046, "weight_kept_percent": 99, "on_the_dopant_percent": 0.7}, "valence_edge": {"shift_eV": 0.187, "weight_kept_percent": 55, "on_the_dopant_percent": 19.0, "split_between": [{"shift_eV": -0.192, "weight_percent": 38}, {"shift_eV": 0.187, "weight_percent": 55}]}, "gap_between_the_cell's_filled_and_empty_bands_at_the_k_points_run_eV": 2.531, "conduction_band_at_the_level_that_one_electron_for_each_dopant_would_reach": {"slope_over_the_undoped_band's": 1.01, "with_only_the_seven_nearest_put_down_to_the_array": 1.01, "with_the_array's_own_slowing": 1.01, "weight_kept_percent": 98, "on_the_dopant_percent": 0.9, "mostly_in_its_shell": "p", "on_the_replaced_atom_when_undoped_percent": 0.7}, "scattering_potential_for_electrons_eV_ang3": 21.0}, "LAK, a meta-GGA made for gaps and bonding": {"k_mesh": "3×3×3, through Γ", "spin": "It was run without spin.", "outcome": "It gives no free carriers.", "undoped_gap_eV": 1.978, "gap_change_eV": -0.115, "conduction_edge": {"shift_eV": 0.057, "weight_kept_percent": 99, "on_the_dopant_percent": 0.7}, "valence_edge": {"shift_eV": 0.172, "weight_kept_percent": 55, "on_the_dopant_percent": 19.0, "split_between": [{"shift_eV": -0.186, "weight_percent": 38}, {"shift_eV": 0.172, "weight_percent": 55}]}, "gap_between_the_cell's_filled_and_empty_bands_at_the_k_points_run_eV": 1.863, "conduction_band_at_the_level_that_one_electron_for_each_dopant_would_reach": {"slope_over_the_undoped_band's": 1.01, "with_only_the_seven_nearest_put_down_to_the_array": 1.0, "with_the_array's_own_slowing": 1.0, "weight_kept_percent": 98, "on_the_dopant_percent": 1.0, "mostly_in_its_shell": "p", "on_the_replaced_atom_when_undoped_percent": 0.7}, "scattering_potential_for_electrons_eV_ang3": 21.0}, "no_result": {"HSE06": "It wasn't run in this cell."}, "agreement": "The methods agree on the number of free carriers. At the undoped lattice the gap narrows in r²SCAN, TASK and LAK."}, "run_times": ["PBEsol relaxation of a doped cell in VASP, 14 runs (63 atoms): 204 to 521 s each on 8 vCPUs (AMD EPYC, Intel Xeon).", "r²SCAN relaxation of a doped cell in VASP, 6 runs (63 to 112 atoms): 2,460 to 9,707 s each on 32 vCPUs (AMD EPYC, Intel Xeon).", "r²SCAN bands of the doped cell in VASP (112 atoms): 4,394 s on 32 vCPUs (Intel Xeon).", "r²SCAN bands of the undoped cell in VASP (112 atoms): 1,329 s on 32 vCPUs (Intel Xeon).", "TASK bands of the doped cell in VASP (112 atoms): 1,636 s on 32 vCPUs (AMD EPYC).", "TASK bands of the undoped cell in VASP (112 atoms): 3,031 s on 32 vCPUs (AMD EPYC).", "LAK bands of the doped cell in VASP (112 atoms): 1,460 s on 32 vCPUs (AMD EPYC).", "LAK bands of the undoped cell in VASP (112 atoms): 1,080 s on 32 vCPUs (Intel Xeon).", "r²SCAN stress of the doped cell in VASP (112 atoms): 2,490 s on 32 vCPUs (AMD EPYC).", "r²SCAN stress of the undoped cell in VASP (112 atoms): 1,818 s on 32 vCPUs (AMD EPYC)."]}